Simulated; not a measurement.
{"formula": "Bi2MnRhO8", "space_group": "Cmmm", "property": "orbital make-up of the electronic states", "method": {"name": "r²SCAN, with Löwdin's projections of the states", "program": "our DFT code", "known_error": "In our tests on 61 crystals, our DFT code and VASP agreed within 0.05 eV on a centre and 1 point on a share nine times in ten, but another choice of orbitals often changes a share by 10 to 60% of itself, and typically moves a centre by 0.1 eV, or by 0.3 for an early metal's d and 0.7 for a metal's p."}, "notes": ["Our DFT code projects the states on free atoms' orbitals, made orthogonal by Löwdin's method, and our own script averages over energy, so counts and shares are approximate.", "A shell's centre is the mean energy of the middle 80% of its filled states, over all its element's atoms, and its marks are the means around their 10% and 90% points. Its count includes its share of the bonds, so a formally empty shell has one too.", "What a shell has below the lowest energy that is counted, as in the 2s bands of N, O and F, is left out, so its count can be short.", "Energies are from the Fermi level, and states are counted down to −12 eV, or −17 for Bi 6s. A shell may have gaps between its marks, so its centre is a mean and needn't be a level. Weight in a distant band can pull a mark far out, and the centre too.", "Densities of states are of both spins, and are converged to about 5%, except beside narrow peaks and in dips. Those at the Fermi level are averaged over about 0.1 eV, so beside a steep edge they take in its tail.", "The rest of the states lies in shells that aren't named, such as most elements' outer s, or in no orbital, as between the atoms. Most metals' empty p shells aren't projected on, so their neighbours' counts and shares take in part of that weight.", "These states are calculated without spin–orbit coupling, which would split Bi 6p.", "The remaining notes are on the crystal's structure and ground state.", "Without a U, r²SCAN can turn an insulating oxide or halide with moments into a metal.", "r²SCAN can give a metal moments that are too large, or that the real one lacks, and can choose the wrong order."], "values": {"filled_shells": {"Bi 6s": {"electrons_per_atom": 1.2, "centre_eV": -9.81, "lower_mark_eV": -11.2, "upper_mark_eV": -2.1}, "Bi 6p": {"electrons_per_atom": 1.1, "centre_eV": -5.7, "lower_mark_eV": -7.2, "upper_mark_eV": -2.9}, "Mn 3d": {"electrons_per_atom": 4.8, "centre_eV": -4.09, "lower_mark_eV": -6.3, "upper_mark_eV": -1.6}, "Rh 4d": {"electrons_per_atom": 7.2, "centre_eV": -2.58, "lower_mark_eV": -6.2, "upper_mark_eV": -0.4}, "O 2p": {"electrons_per_atom": 4.9, "centre_eV": -4.05, "lower_mark_eV": -7.0, "upper_mark_eV": -1.7}}, "states_at_the_fermi_level_per_eV_per_atom": 0.21, "mean_states_per_eV_per_atom_in_ranges_from_the_fermi_level": {"−1.5 to 0 eV": 0.36, "−0.3 to 0 eV": 0.3, "0 to 0.3 eV": 0.25, "0 to 1.5 eV": 0.24}, "shares_at_the_fermi_level_percent": {"O 2p": 44, "Mn 3d": 18, "Bi 6s": 16, "Rh 4d": 14, "Bi 6p": 1, "the rest": 8}, "states_at_the_fermi_level_per_eV_per_atom_of_its_element": {"Bi 6s": 0.2, "Bi 6p": 0.017, "Mn 3d": 0.45, "Rh 4d": 0.36, "O 2p": 0.14}}, "structure": {"cell": {"a": 6.71, "b": 6.684, "c": 6.482}, "sites": [["Bi", "4k", 0, 0, 0.248], ["Mn", "2b", 0.5, 0, 0], ["Rh", "2c", 0.5, 0, 0.5], ["O", "4g", 0.2128, 0, 0], ["O", "4h", 0.2046, 0, 0.5], ["O", "8n", 0, 0.323, 0.2383]], "relaxed_in": "r²SCAN", "starting_structure": "a calculated one from the Alexandria database"}, "ground_state": {"method": "r²SCAN", "program": "our DFT code", "energy_above_hull_meV_per_atom": 169, "magnetic_order": "antiferromagnetic"}, "notes_on_the_results": {"notes": ["Within 1.5 eV of the Fermi level the density of states, per eV and atom and averaged over about 0.1 eV, is highest (0.84) at −0.40 eV. It stays above half of that from −0.58 to −0.23 eV. Within 1.5 eV of the Fermi level it is lowest (0.13) at −1.05 eV."]}, "run_times": {"this_property": ["Our DFT code, r²SCAN single point with density of states (24 atoms, 6×6×6 k-mesh, 10×10×10 k-mesh for the density of states, spin-polarised): 86 s on 16 vCPUs (AMD EPYC)."]}}